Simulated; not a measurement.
{"formula": "Na2HAt", "space_group": "P4/nmm", "property": "refractive index and optical absorption", "method": {"name": "r²SCAN with spin–orbit coupling, by independent particles, with the shift that would give HSE06's gap without the coupling, and without excitons, local fields or phonons", "program": "dft", "known_error": "In our tests it missed 15 measured gaps of compounds of Tl, Pb or Bi by 0.4 eV on average, mostly too low, and eight refractive indices were 4% too high."}, "notes": ["Each transition is smeared by 0.1 eV, which limits how well an onset is placed.", "The onsets rest on HSE06's gap, which is too narrow in such halides, and leave out excitons, which lower a real edge and so take back part of that error. In our tests on five, that gap lay from 1.5 eV under the measured edge of absorption to 0.3 above it.", "The remaining notes are on the crystal's structure and ground state.", "Nearly all the compounds of At from which the hull is built are copies of like elements' compounds, so a missing competing phase is likelier than usual.", "Spin–orbit coupling, left out unless a result names it, is strong in At. In our r²SCAN tests it raised four astatides' formation energies by 0.2 eV per At atom, lowered KAtF₄'s by as much, and narrowed the astatides' gaps by up to 0.9 eV.", "The gap in r²SCAN is typically 20 to 30% too narrow, by our tests.", "With spin–orbit coupling a gap in r²SCAN is usually too narrow, so it needn't be nearer the real one than the gap without."], "structure": {"origin_choice": 2, "cell": {"a": 4.625, "c": 9.348}, "sites": [["Na", "2a", 0.75, 0.25, 0], ["Na", "2c", 0.25, 0.25, 0.3191], ["H", "2c", 0.25, 0.25, 0.0738], ["At", "2c", 0.25, 0.25, 0.6786]], "relaxed_in": "r²SCAN", "starting_structure": "a guess, made by putting other elements into another crystal's structure, with its cell estimated from like compounds, by learned potentials and a fit to DFT's volumes"}, "values": {"refractive_index_at_long_wavelengths": 1.93, "electronic_permittivity": 3.73, "refractive_index_at_589_nm": 2.02, "refractive_index_at_589_nm_by_polarisation": {"across c": 2.02, "along c": 2.03}, "birefringence_at_long_wavelengths": 0.002, "birefringence_at_589_nm": 0.008, "abbe_number": 14, "onset_of_direct_absorption_at_1_per_μm_eV": 3.42, "onset_above_band_gap_eV": 0.02, "onset_of_direct_absorption_at_10_per_μm_eV": 3.92, "direct_absorption_at_589_nm_per_μm": 0, "efficiency_of_an_ideal_solar_cell_0.5_μm_thick_by_direct_absorption_percent": 1.5}, "ground_state": {"method": "r²SCAN", "program": "dft", "energy_above_hull_meV_per_atom": 20, "magnetic_order": "none"}, "notes_on_the_results": {"notes": ["Every transition is moved up by 0.24 eV, which without the coupling would make the least direct gap 3.97 eV, as in HSE06. The coupling narrows r²SCAN's least direct gap by 0.57 eV, to 3.16 eV, which the shift makes 3.40 eV. It narrows r²SCAN's band gap by 0.57 eV, and the same change turns the 3.97 eV in HSE06 into 3.40 eV.", "Some polarisation reaches 1 per μm at 3.40 eV, and at 3.55 eV all of them do, a spread of 0.15 eV. By axis, it is first reached at 3.55 eV across c and 3.40 eV along c.", "Up to 10 eV, the mean ε₂, smoothed by 0.1 eV, has peaks of 6.9 at 5.9 eV and 6.0 at 6.9 eV.", "Without the coupling, by the same functional and shift, absorption would reach 1 per μm at 3.99 eV, which is 0.02 eV above its band gap of 3.97 eV; the spread between polarisations would be 0.24 eV; the index at 589 nm would be 1.97; the Abbe number would be 17.4; a film's efficiency would be 0.0%."]}, "run_times": {"this_property": ["r²SCAN single point (8 atoms, 75 k-points): 7 s on 4 vCPUs (Intel Xeon).", "HSE06 single point with band energies (8 atoms, 32 k-points, bands at 1 k-point): 8 s on 16 vCPUs (Intel Xeon).", "r²SCAN+SOC single point with band energies (8 atoms, 75 k-points, with a search for the band edges over many further k-points): 62 s on 16 vCPUs (Intel Xeon).", "r²SCAN+SOC single point with independent-particle optics (8 atoms, 64 k-points, 8,000-point k-mesh for the optics, 74 empty bands): 16 min on 16 vCPUs (AMD EPYC).", "r²SCAN single point with independent-particle optics (8 atoms, 64 k-points, 8,000-point k-mesh for the optics, 37 empty bands): 45 s on 16 vCPUs (AMD EPYC).", "r²SCAN single point with independent-particle optics (8 atoms, 72 k-points, 37 empty bands, k·p interpolation between the k-points): 1.8 min on 4 vCPUs (Intel Xeon).", "Together these used 4.9 vCPU-hours."]}}